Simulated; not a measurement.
{"formula": "Mg16MnAl12", "space_group": "Cm", "property": "magnetic moments under pressure", "method": {"name": "r²SCAN, from cells of slightly less and more volume with the shape and atoms relaxed, at 0 K", "program": "dft", "known_error": "In our tests of r²SCAN on three strongly magnetic metals, the net moment's fall with pressure was within 12% of the measured one in two of them, but three times too small in YFe₂, and in 29 crystals whose d ln m/d ln V was 1 or more, another meta-GGA found no magnetic order in half, and typically differed by a factor of two in the rest."}, "notes": ["The remaining notes are on the crystal's structure and ground state.", "r²SCAN can give a metal moments that are too large, or that the real one lacks, and can choose the wrong order."], "values": {"log_moment_slope_with_log_volume": 0.4, "hydrostatic_bulk_modulus_GPa": 54.8}, "structure": {"cell": {"a": 10.403, "b": 14.721, "c": 8.96, "beta": 124.97}, "sites": [["Mg", "2a", 0, 0, 0], ["Mg", "2a", 0.0117, 0, 0.653], ["Mg", "2a", 0.3436, 0, 0.3492], ["Mg", "2a", 0.6026, 0, 0.2904], ["Mg", "4b", 0.0136, 0.3018, 0.3177], ["Mg", "4b", 0.0365, 0.3613, 0.9952], ["Mg", "4b", 0.1999, 0.1972, 0.6883], ["Mg", "4b", 0.3278, 0.3282, 0.0049], ["Mg", "4b", 0.3401, 0.3416, 0.3981], ["Mg", "4b", 0.4404, 0.157, 0.6035], ["Mn", "2a", 0.3157, 0, 0.7018], ["Al", "2a", 0.6212, 0, 0.8161], ["Al", "2a", 0.8157, 0, 0.1826], ["Al", "4b", 0.0973, 0.0912, 0.3773], ["Al", "4b", 0.1806, 0.1835, 0.1862], ["Al", "4b", 0.2272, 0.4076, 0.6387], ["Al", "4b", 0.2753, 0.0894, -0.0012], ["Al", "4b", 0.4974, 0.3172, 0.8172]], "relaxed_in": "r²SCAN", "starting_structure": "a calculated one from the Alexandria database"}, "ground_state": {"method": "r²SCAN", "program": "dft", "energy_above_hull_meV_per_atom": 27, "magnetic_order": "antiferromagnetic"}, "notes_on_the_results": {"notes": ["With 2% less and more volume (steps of 0.02 in ln V), and the shape and atoms relaxed, in the same magnetic order, the pressure changes by +1.14 and −1.05 GPa, which is a bulk modulus of 54.8 GPa. Each 1% of volume changes a by 0.33%, b by 0.34% and c by 0.34%, and the angles too.", "The integral of the spin density's size, which is 0.19 μB per atom, changes by −0.82% when squeezed and by +0.77% when stretched, so d ln m/d ln V is 0.40."]}, "run_times": {"this_property": ["r²SCAN relaxation in a fixed cell, 9 runs (58 atoms, 90 k-points, spin-polarised): from 7.2 min (2 steps) to 16 min (3 steps) on 16 vCPUs, summing to 97 min."]}}